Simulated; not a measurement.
{"formula": "NiSbO4", "space_group": "I4_1md", "property": "magnetic ground state among collinear orders", "method": {"name": "r²SCAN+U (U = 2.4 eV on Ni)", "program": "dft", "known_error": "On oxides and halides with a U in our tests, it told rightly whether a magnet has a net moment or is an antiferromagnet in 158 of 184, missed measured ordered moments by 0.3 μB on average, and gave an order to 10 of 11 that really have none. Its competing phases and elements may have used any of our builds. Put on one zero, their energies agreed within 0.13 meV per atom in nine of ten, but about one magnetic run in fifty ended in another state."}, "notes": ["The moments are spins alone, and a site's is that within a sphere whose radius is about 0.4 of its atom's shortest bond.", "A label such as O2 counts that element's sites, in the structure's order.", "The values with spin–orbit coupling rest on a further run, with no atom moved and the spins started along c. All the others leave it out.", "The polarisation is averaged over about 0.1 eV."], "caution": "Some of these results are doubtful; see the notes after them.", "values": {"magnetic_order": "ferromagnetic", "kind_of_order_is_decided_in_this_method": true, "net_moment_μB_per_formula_unit": 1.0, "magnetisation_T": 0.18, "site_moments_μB": {"Ni": 1.23, "O2": -0.14}, "spin_polarisation_at_fermi_level_percent": 100, "whole_band_gap_of_the_insulating_spin_eV": 2.57, "with_spin_orbit": {"sizes_of_spin_moments_μB": {"Ni": 1.23}, "net_spin_moment_μB_per_formula_unit": 1.0}, "without_it_on_the_same_k_points": {"sizes_of_spin_moments_μB": {"Ni": 1.23}, "net_spin_moment_μB_per_formula_unit": 1.0}, "list_of_orders": [{"order": "parallel spins", "energy_meV_per_magnetic_atom": 0}, {"order": "spins opposed in 1/4 of the Ni–Ni pairs at 3.58 Å, half at 5.50 Å and 3/4 at 7.43 Å", "energy_meV_per_magnetic_atom": 75}, {"order": "spins opposed in 1/4 of the Ni–Ni pairs at 3.58 Å, half at 5.50 Å and half at 7.43 Å", "energy_meV_per_magnetic_atom": 79}, {"order": "spins opposed in half of the Ni–Ni pairs at 3.58 Å, half at 5.50 Å and half at 7.43 Å", "energy_meV_per_magnetic_atom": 141}, {"order": "spins opposed in all of the Ni–Ni pairs at 3.58 Å, none at 5.50 Å and all at 7.43 Å", "energy_meV_per_magnetic_atom": 276}]}, "structure": {"cell": {"a": 6.504, "c": 6.024}, "sites": [["Ni", "4a", 0, 0, 0], ["Sb", "4a", 0, 0, 0.4928], ["O", "8b", 0, 0.1923, 0.7471], ["O", "8b", 0, 0.1922, 0.2408]], "relaxed_in": "r²SCAN+U (U = 2.4 eV on Ni)", "starting_structure": "a calculated one, made by putting other elements into a structure from the Materials Project or the Crystallography Open Database and relaxing it with the learned potential PET-OMat"}, "ground_state": {"method": "r²SCAN+U", "program": "dft", "energy_above_hull_meV_per_atom": 67}, "notes_on_the_results": {"notes": ["By their coarse meshes of k-points, the list's energies can be several meV off.", "This is the lowest state found from eight collinear starts. The list's distances and energies, per Ni, are from rougher runs with fewer k-points, on the structure relaxed from parallel spins. With the two compared states relaxed and with the full k-points, the best other state lies 67 meV per Ni higher. The list leaves out further states, from +154 up.", "The electrons with a U may settle in several states, and this is the lowest that a search found in this cell.", "It is a half-metal, with its gap in the minority spin.", "The crystal comes out as a metal with its U, which suits insulators: a U favours moments, and an order of charges or orbitals that would open a gap can be missed."]}}